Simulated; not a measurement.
{"formula": "HgPbP14", "space_group": "Pnma", "property": "effective masses", "method": {"name": "r²SCAN without spin–orbit coupling or phonons, as the bare bands' conductivity masses, averaged over each edge's carriers at 300 K", "program": "The DFT code and BoltzTraP2 26.3.1", "known_error": "In our tests against HSE06 with spin–orbit coupling, r²SCAN's mean masses were 8% off for the electrons of 12 semiconductors and 13% off for the holes of nine, which were mostly too light."}, "notes": ["A carrier's mass is the harmonic mean over directions.", "The distance to the next band is the least at one k-point, among the states within 0.1 eV of the edge.", "Spin–orbit coupling on its heavy atoms can change the masses markedly.", "The calculated cell is nearly 3 copies of a smaller one. That folds the bands, so the next band can be the same one, brought from another wavevector."], "caution": "The crystal's structure or ground state is in some doubt; see the notes after the results.", "values": {"electron_mass_mₑ": 1.1, "electron_masses_by_direction_mₑ": {"along c": 0.7, "along b": 1.1, "along a": 2.0}, "electron_density_of_states_mass_mₑ": 2.9, "effective_density_of_conduction_states_at_300_K_per_cm3": 1.2e+20, "distance_to_the_next_conduction_band_eV": 0.0, "hole_mass_mₑ": 1.2, "hole_masses_by_direction_mₑ": {"along b": 0.9, "along c": 1.1, "along a": 2.5}, "hole_density_of_states_mass_mₑ": 1.6, "effective_density_of_valence_states_at_300_K_per_cm3": 5.2e+19, "distance_to_the_next_valence_band_eV": 0.02}, "structure": {"cell": {"a": 13.229, "b": 9.874, "c": 11.041}, "sites": [["Hg", "4c", 0.1851, 0.25, -0.0004], ["Pb", "4c", 0.3256, 0.25, 0.5917], ["P", "4c", 0.0279, 0.25, 0.8395], ["P", "4c", 0.0887, 0.25, 0.3936], ["P", "4c", 0.3276, 0.25, 0.8464], ["P", "4c", 0.4502, 0.25, 0.2233], ["P", "8d", 0.0249, 0.5766, 0.8472], ["P", "8d", 0.0799, 0.5784, 0.4107], ["P", "8d", 0.0598, 0.0831, 0.7128], ["P", "8d", 0.1387, 0.0484, 0.1357], ["P", "8d", 0.1788, 0.0771, 0.326]], "relaxed_in": "r²SCAN", "starting_structure": "a measured one from the Crystallography Open Database"}, "ground_state": {"method": "r²SCAN", "program": "dft", "energy_above_hull_meV_per_atom": 0, "magnetic_order": "none"}, "notes_on_the_results": {"notes": ["The remaining notes are on the crystal's structure and ground state.", "The crystal's relaxation moved far from the starting structure.", "Its volume ends 6% larger than in the measured structure from which it began, which is beyond the usual error.", "Spin–orbit coupling narrows the gap in r²SCAN little, if at all. In our tests on such compounds of Pb, Bi or Po, that gap was typically 20 to 30% narrower than HSE06's, which may itself be too wide."]}, "run_times": {"this_property": ["r²SCAN single point with band energies, 7 runs (64 atoms, 8 k-points): from 15 s (bands at 1 k-point) to 6.8 min (bands at 320 k-points) on 16 vCPUs (AMD EPYC), summing to 24 min.", "BoltzTraP2, band interpolation and Boltzmann transport (64 atoms, 23 bands, 599 irreducible k-points): 11 s on 4 vCPUs (AMD EPYC).", "Together these used 6.3 vCPU-hours."]}}